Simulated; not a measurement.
{"formula": "AlSnP14", "space_group": "Pnma", "property": "relaxed structure and formation energy", "method": {"name": "r²SCAN", "program": "dft", "known_error": "On compounds other than oxides and halides in our tests, it missed measured formation enthalpies by 0.06 eV per atom and volumes by 1.6% on average. Its competing phases and elements may have used any of our builds. Put on one zero, their energies agreed within 0.13 meV per atom in nine of ten, but about one magnetic run in fifty ended in another state."}, "notes": ["A learned potential took the relaxation's first steps, and DFT finished it. No distortion of lower symmetry was looked for, except any that an order of spins or orbitals brings, so the crystal may be unstable against one.", "The hull is built from a list of measured and predicted phases of these elements, in the same method. Most of those were relaxed by a learned potential and then loosely by DFT, which in a few left the potential's cell as it was.", "The states at the Fermi level are averaged over about 0.1 eV.", "A label such as P1 counts that element's sites, in the structure's order.", "The formation energy is relative to fcc Al, grey Sn and black P (measured enthalpies usually start from red P or else from white P, which lies higher).", "Our list of phases has no other structure of this formula, so none was compared.", "r²SCAN puts grey tin, the reference for Sn, about 0.1 eV per atom too far below white tin, the metal (against the real difference in Mehl et al., arXiv:2010.07168). So a metal's formation energy can be about 0.1 eV too high for each Sn atom, as our fit to measured intermetallics also finds, with a wide scatter. That changes its energy above the hull only where elemental Sn is a competing phase."], "structure": {"cell": {"a": 12.822, "b": 9.761, "c": 10.687}, "sites": [["Al", "4c", 0.1703, 0.25, 0.0103], ["Sn", "4c", 0.3264, 0.25, 0.4205], ["P", "4c", 0.0254, 0.25, 0.1535], ["P", "4c", 0.0968, 0.25, 0.6066], ["P", "4c", 0.314, 0.25, 0.1595], ["P", "4c", 0.4514, 0.25, 0.7812], ["P", "8d", 0.0268, 0.5796, 0.1445], ["P", "8d", 0.0567, 0.0803, 0.2882], ["P", "8d", 0.0893, 0.5756, 0.5921], ["P", "8d", 0.1424, 0.0515, 0.8797], ["P", "8d", 0.1911, 0.0791, 0.682]], "relaxed_in": "r²SCAN", "before_relaxation": {"source": "a guess, made by putting other elements into another crystal's structure, and relaxing or resizing it with learned potentials", "space_group": "Pnma", "cell": {"a": 12.894, "b": 9.816, "c": 10.773}, "sites": [["Al", "4c", 0.1691, 0.25, 0.0098], ["Sn", "4c", 0.3217, 0.25, 0.418], ["P", "4c", 0.0225, 0.25, 0.1538], ["P", "4c", 0.1008, 0.25, 0.6101], ["P", "4c", 0.3117, 0.25, 0.1594], ["P", "4c", 0.4545, 0.25, 0.778], ["P", "8d", 0.0241, 0.5791, 0.147], ["P", "8d", 0.0527, 0.0812, 0.286], ["P", "8d", 0.0929, 0.5751, 0.5953], ["P", "8d", 0.1443, 0.0517, 0.8806], ["P", "8d", 0.1921, 0.0798, 0.6862]]}}, "values": {"formation_energy_eV_per_atom": -0.046, "energy_above_hull_meV_per_atom": 68, "cohesive_energy_eV_per_atom": 3.44, "band_gap_eV": 0.0, "states_at_fermi_level_per_eV_per_atom": 0.26, "unenhanced_sommerfeld_coefficient_mJ_per_K2_per_mol_of_atoms": 0.61, "density_g_per_cm3": 2.88, "volume_Å3_per_atom": 20.9, "magnetic_order": "none", "formation_energy_with_spin_orbit_eV_per_atom": -0.045, "band_gap_with_spin_orbit_eV": 0.0, "states_at_fermi_level_with_spin_orbit_per_eV_per_atom": 0.26, "dimensions_of_bonding": 3, "is_polar": false, "nearest_neighbours_Å": {"P–P": 2.2, "Al–P": 2.41, "Sn–P": 2.67}, "neighbours": {"Al": "4 P (3 at 2.41 and 1 at 2.44 Å) [AlP₄, with angles of 100, 105, 107 and 119°]", "Sn": "4 P (1 at 2.67, 1 at 2.79 and 2 at 3.00 Å) [SnP₄, all to one side, with angles of 76, 80, 82 and 157°; 3 more P at 3.47 to 3.55 Å]", "P1 and P3": "2 P at 2.23 Å, 1 Al at 2.41 to 2.44 Å and 1 Sn at 2.67 to 2.79 Å", "P2, P4, P5, P7 and P9": "3 P at 2.20 to 2.27 Å", "P6": "3 P (1 at 2.22, 1 at 2.23 and 1 at 2.27 Å)", "P8": "2 P at 2.20 and 2.22 Å, 1 Al at 2.41 Å and 1 Sn at 3.00 Å"}, "lowest_mixture_of_other_formulas": [{"formula": "P", "space_group": "P2/c", "share_of_atoms": 0.75, "formation_energy_eV_per_atom": -0.02, "lies_below_the_elements_reference": true}, {"formula": "AlP", "space_group": "F-43m", "share_of_atoms": 0.125, "formation_energy_eV_per_atom": -0.746, "structure_is_from": "the Materials Project"}, {"formula": "SnP", "space_group": "P-3", "share_of_atoms": 0.125, "formation_energy_eV_per_atom": -0.053, "structure_is_from": "our own calculations"}], "energy_above_that_mixture_meV_per_atom": 68}, "notes_on_the_results": {"notes": ["The values with spin–orbit coupling rest on a further run, with no atom moved. All the others leave it out. The coupling's change in the states at the Fermi level is only rough, above all near a band's edge, since its tetrahedra aren't corrected for the bands' curvature.", "Through its 4 P, Al shares corners with 4 Sn. Through its 4 P, Sn shares corners with 4 Al.", "The relaxed crystal is itself among the listed phases, one built by analogy with a form of CdSnP₁₄.", "No moments survive from a start with parallel spins.", "Its Fermi level lies about 0.4 eV above a gap of about 1.2 eV, with 4 electrons between them for every 64 atoms."]}, "run_times": {"relaxation_and_ground_state": ["The learned potential PET-MAD, first guess at the structure, which DFT may not use (64 atoms): 13 s on 4 vCPUs (Intel Xeon).", "r²SCAN single point, 4 runs (64 atoms): from 22 s (8 k-points, spin-polarised) to 33 s (72 k-points) on 16 vCPUs (AMD EPYC), summing to 1.9 min.", "r²SCAN relaxation (64 atoms, 36 k-points, 8 steps): 53 s on 16 vCPUs (AMD EPYC).", "r²SCAN single point with band energies (64 atoms, 36 k-points, bands at 55 k-points): 70 s on 16 vCPUs (AMD EPYC).", "r²SCAN single point with density of states (64 atoms, 3×3×3 k-mesh, 6×6×6 k-mesh for the density of states): 53 s on 16 vCPUs (AMD EPYC).", "r²SCAN+SOC single point with density of states (64 atoms, 3×3×3 k-mesh, 6×6×6 k-mesh for the density of states): 3.2 min on 16 vCPUs (AMD EPYC).", "Together these used 2.1 vCPU-hours."]}}